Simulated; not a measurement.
{"formula": "Ag2OF", "space_group": "Imma", "property": "band gap", "method": {"name": "HSE06, without phonons or spin–orbit coupling", "program": "dft", "known_error": "We have no test on such magnets, and in our tests on 44 magnetic insulators of 3d metals HSE06 missed the measured gap by 0.7 eV on average."}, "notes": ["Whether the gap is direct is judged in the zone of the magnetic cell, which is twice as large as the crystal's primitive cell and folds its bands.", "The remaining notes are on the crystal's structure and ground state.", "Without a U, r²SCAN can turn an insulating oxide or halide with moments into a metal.", "r²SCAN can give a metal moments that are too large, or that the real one lacks, and can choose the wrong order."], "caution": "The crystal's structure or ground state is in some doubt; see the notes after the results.", "structure": {"cell": {"a": 4.319, "b": 4.793, "c": 10.802}, "sites": [["Ag", "4e", 0, 0.25, 0.1415], ["Ag", "4e", 0, 0.25, 0.6567], ["O", "4e", 0, 0.25, 0.3399], ["F", "4e", 0, 0.25, 0.9418]], "relaxed_in": "r²SCAN", "starting_structure": "a calculated one from the Alexandria database"}, "values": {"band_gap_eV": 0.98, "gap_type": "indirect", "least_direct_gap_eV": 1.1, "sizes_of_the_largest_moments_within_atomic_spheres_μB": {"Ag": 0.41, "O": 0.22}}, "ground_state": {"method": "r²SCAN", "program": "dft", "energy_above_hull_meV_per_atom": 73, "band_gap_eV": 0.0, "magnetic_order": "antiferromagnetic"}, "notes_on_the_results": {"notes": ["The structure was relaxed as a metal's, since r²SCAN leaves it no gap.", "The remaining notes are on the crystal's structure and ground state.", "In its magnetic order, a distortion strains the crystal by up to 0.2% and shifts atoms by up to 0.01 Å, which is averaged out in the structure that is given."]}, "run_times": {"this_property": ["HSE06 single point with band energies, 4 runs (16 atoms, 90 k-points, spin-polarised): from 1.9 min to 2.2 min (both of those: bands at 15 k-points) on 16 vCPUs (AMD EPYC), summing to 8.3 min.", "PBEsol+U single point (16 atoms, 18 k-points, spin-polarised): 9 s on 4 vCPUs (AMD EPYC).", "HSE06 single point (16 atoms, 90 k-points, spin-polarised): 73 s on 16 vCPUs (AMD EPYC).", "Together these used 2.5 vCPU-hours."]}}